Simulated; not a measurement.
{"subject": "Diffusion of one In adatom on Mo(110)", "series": ["Adatoms on Mo(110), in which the adatom changes", "In adatoms on metals' bcc (110) faces, in which the substrate's metal changes"], "substrate": "The cell has Mo₆₄ and one adatom, in 10.89 × 10.89 Å at 109°, and is 22.2 Å high. It was cut from the bcc crystal (a = 3.143 Å in r²SCAN+rVV10), with close-packed rows along x, and its lowest 32 atoms are held. The clean slab was relaxed in each semilocal method, also from one random shake, which found nothing lower by over 0.02 eV. No other reconstruction was tried, whatever the real face does.", "method": {"r²SCAN+rVV10": "Plane-wave PAW in the DFT code, with a cutoff of 450 eV (the middle of a smooth one), 3 × 3 k-points centred on Γ, Gaussian smearing of 0.15 eV extrapolated to zero, and a dipole correction. Sites and saddles were run without spin, unless a test of each found a lower magnetic state. Each site and saddle is converged to 0.03 eV/Å on DFT's own forces, and each saddle's DFT curvature along its path is negative or nearly zero, unless a doubt says otherwise. Forces had an SCF tolerance of 1e-6 eV an atom, which is looser than the default. Each energy had the default, and the program's search for lower electronic states.", "PBEsol": "Converged in the same way at its own lattice constant (-0.4%), with a cutoff of 420 eV. Its points began at r²SCAN+rVV10's, and it had no search of its own for other sites or paths.", "RPBE": "Converged in the same way at its own lattice constant (+1.0%), with a cutoff of 420 eV. Its points began at r²SCAN+rVV10's, and it had no search of its own for other sites or paths.", "search": "The learned potential PET-MAD-S v1.6.0 and then PET-OMAD-S v1.0.0, corrected to this case's 12 r²SCAN+rVV10 points, proposed the structures. From 6 unlike places it found 1 site and traced 2 paths between sites, and 4 exchanges with one surface atom, of which DFT followed the lowest if it came within about 0.6 eV of the hops. Every energy here is DFT's, but which sites a saddle joins, and the stability of each point in other directions, rest on that corrected potential. An exchange that DFT didn't follow can still end far below the adatom's lowest site.", "left_out": "The energies have no zero-point or thermal part, and no spin–orbit coupling. The cell is neutral, and the surface has no defects but those named."}, "known_errors": ["Against 87 measured barriers on flat faces, mostly of metals, r²SCAN+rVV10's median error is 26% (0.08 eV), more often too high than too low, which misses our mark of 20%. Between cases that share an adatom or a substrate and differ by over 0.1 eV, it has the right order in 169 of 186 pairs, with a mean error of 47% of the mean difference. The measurements have errors too, and those of different laboratories sometimes differ severalfold. On the 67 that all three have, the median errors are 25% in r²SCAN+rVV10, 26% in PBEsol and 19% in RPBE.", "Against 26 measured adsorption energies of metal atoms, nearly all on metals, r²SCAN+rVV10's median error is 26% (0.53 eV; always guessing the measured median gives 15%), and it binds too strongly in 21. That misses our mark of 10%.", "A harder search from other starts, begun on another potential, was made for 24 random cases of this sort. It changed none of 31 barriers by over 0.03 eV, and 2 more had a value in only one of the searches. Rearranged structures are only met by chance, and it met one over 0.1 eV below the usual search's lowest in 1 of those cases. In one its lowest site was 1.6 eV (20%) higher.", "In 15 random cases on flat metals, two more layers with a finer k-mesh and more vacuum changed barriers by a mean of 0.01 eV (2% of their mean size) and at most 0.03 eV, and adsorption energies by a mean of 0.04 eV (1% or less of their mean size) and at most 0.14 eV. In 1 case the larger cell gave no barrier. In one more the two cells' lowest sites were unlike structures, 2.8 eV apart.", "In 11 random cases on flat metals, a wider cell changed barriers by a mean of 0.01 eV (3% of their mean size) and at most 0.07 eV, and adsorption energies by a mean of 0.04 eV (1% of their mean size) and at most 0.11 eV. In one more the two cells' lowest sites were unlike structures, 1.1 eV apart."], "meanings": "An adsorption energy is from the clean slab and the free atom, and is negative where the atom binds. A barrier for hopping is the highest saddle on the lowest route that was found from the adatom's lowest site to a copy of it, less that site's energy. A structure counts as rearranged, and not as a site, if an atom of the slab has left its place, or if the adatom lies over 2 Å below where it would touch the slab from above (by covalent radii).", "energies_eV": {"barrier for hopping, in the easiest direction": {"r²SCAN+rVV10": 0.287, "PBEsol": 0.263, "RPBE": 0.2}, "adsorption energy": {"r²SCAN+rVV10": -3.332, "PBEsol": -3.331, "RPBE": -2.558}}, "agreement_between_methods": ["The barrier for hopping spans 0.087 eV among these 3 methods, or 35% of their mean size.", "The adsorption energy spans 0.774 eV among these 3 methods, or 25% of their mean size.", "They agree on the sign of each energy that more than one of them gives."], "rates_per_second": {"about": "At 25, 100, 250 and 400 °C, for crossing one copy of that saddle from the site that its barrier counts from, by transition-state theory with no tunnelling or recrossing. Every method takes r²SCAN+rVV10's prefactors, which treat the adatom alone, on a held slab, as a quantum harmonic oscillator. The prefactors haven't been checked against measurements, and an error of 0.1 eV in a barrier changes a rate 49-fold at 25 °C and 5.6-fold at 400 °C.", "hopping, in the easiest direction": {"prefactor": "1.8e12, 1.8e12, 1.8e12, 1.8e12 (from vibrations of 1.3, 2.3 and 3.7 THz at the site, and 1.9 and 3.3 THz across the saddle)", "r²SCAN+rVV10": "2.6e7, 2.4e8, 3.2e9, 1.3e10", "PBEsol": "6.6e7, 5.2e8, 5.4e9, 2.0e10", "RPBE": "7.7e8, 3.7e9, 2.2e10, 5.8e10", "fastest_over_slowest": "30, 15, 6.9, 4.5"}}, "routes_in_r²SCAN+rVV10": {"barrier for hopping, in the easiest direction": "Routes of this height span the whole plane. On the corrected potential one of them has 1 move, of 2.7 Å, and advances by (0.9, -2.6) Å."}, "sites_and_saddles_in_r²SCAN+rVV10": {"lowest site": {"place": "a long bridge (the lattice's own site)", "nearest_neighbours_A": "2 Mo at 2.78, 1 Mo at 3.11, 1 Mo at 3.12", "height_over_the_clean_slab's_outermost_atom_A": 2.23, "most_displaced_atom_of_the_slab": "Mo, by 0.06 Å", "adatom's_Bader_charge_e": 0.03, "adatom's_Hirshfeld_moment_muB": 0.0, "change_in_the_work_function_eV": -0.19, "atoms_around_the_adatom_A": "In 0.00 0.00 0.00; Mo 0.94 1.33 -2.25; Mo -0.94 -1.33 -2.25; Mo 1.80 -1.28 -2.19; Mo -1.81 1.28 -2.19; Mo 0.00 0.00 -4.37"}, "saddle of the hop": {"energy_over_the_lowest_site_eV": 0.287, "place": "a short bridge", "nearest_neighbours_A": "1 Mo at 2.79, 1 Mo at 2.80", "height_over_the_clean_slab's_outermost_atom_A": 2.37, "most_displaced_atom_of_the_slab": "Mo, by 0.09 Å", "adatom's_Bader_charge_e": 0.11, "adatom's_Hirshfeld_moment_muB": 0.0, "change_in_the_work_function_eV": -0.23, "adatom's_rough_share_of_the_motion_along_the_path": 0.98, "atoms_around_the_adatom_A": "In 0.00 0.00 0.00; Mo -0.46 1.36 -2.39; Mo 0.47 -1.37 -2.39; Mo -2.25 -1.26 -2.34; Mo 2.25 1.26 -2.34; Mo -3.16 1.28 -2.35; Mo 3.17 -1.29 -2.35"}}, "clean_surface": {"work_function_eV": {"r²SCAN+rVV10": 4.75, "PBEsol": 4.72, "RPBE": 4.43}, "top_layer's_d_band_centre_from_the_Fermi_level_eV": {"r²SCAN+rVV10": {"Mo": -0.22}}}, "free_atom": {"moment_muB": {"r²SCAN+rVV10": 1.0, "PBEsol": 1.0, "RPBE": 1.0}}, "run_times": ["r²SCAN+rVV10 relaxation of a bulk metal in the DFT code (1 atoms): 9 s on 8 vCPUs (AMD EPYC).", "r²SCAN+rVV10 relaxation of a clean slab (64 atoms): 388 s on 16 vCPUs (AMD EPYC).", "search for sites and paths on the learned potential PET-MAD-S v1.6.0 (65 atoms): 184 s on 8 vCPUs (AMD EPYC).", "r²SCAN+rVV10 single points that steer the search in the DFT code, 2 runs (65 atoms): 76 to 322 s each on 16 vCPUs (AMD EPYC, Intel Xeon).", "search for sites and paths on the learned potential PET-OMAD-S v1.0.0, corrected to the DFT points so far, 2 runs (65 atoms): 171 to 228 s each on 8 vCPUs (AMD EPYC, Intel Xeon).", "r²SCAN+rVV10 points that settle a minimum, and its search for lower states, in the DFT code (65 atoms): 704 s on 16 vCPUs (Intel Xeon).", "r²SCAN+rVV10 points that settle a saddle, and its search for lower states, in the DFT code (65 atoms): 850 s on 16 vCPUs (Intel Xeon 6975P-C).", "r²SCAN+rVV10 single point of a clean slab, with the search for lower states, in the DFT code (64 atoms): 391 s on 16 vCPUs (AMD EPYC).", "r²SCAN+rVV10 states of a free atom in the DFT code (1 atoms): 169 s on 8 vCPUs (AMD EPYC).", "r²SCAN+rVV10 single points for the adatom's vibrations in the DFT code, 2 runs (65 atoms): 195 to 202 s each on 16 vCPUs (AMD EPYC).", "PBEsol relaxation of a bulk metal in the DFT code (1 atoms): 7 s on 8 vCPUs (AMD EPYC).", "PBEsol relaxation of a clean slab, 2 runs (64 atoms): 19 to 195 s each on 16 vCPUs (AMD EPYC).", "PBEsol single point of a clean slab, with the search for lower states, in the DFT code (64 atoms): 199 s on 16 vCPUs (AMD EPYC).", "PBEsol states of a free atom in the DFT code (1 atoms): 49 s on 8 vCPUs (AMD EPYC).", "PBEsol points that settle a minimum, and its search for lower states, in the DFT code (65 atoms): 316 s on 16 vCPUs (Intel Xeon).", "PBEsol points that settle a saddle, and its search for lower states, in the DFT code (65 atoms): 494 s on 16 vCPUs (Intel Xeon).", "RPBE relaxation of a bulk metal in the DFT code (1 atoms): 7 s on 8 vCPUs (AMD EPYC).", "RPBE relaxation of a clean slab, 2 runs (64 atoms): 21 to 323 s each on 16 vCPUs (AMD EPYC).", "RPBE single point of a clean slab, with the search for lower states, in the DFT code (64 atoms): 215 s on 16 vCPUs (AMD EPYC).", "RPBE states of a free atom in the DFT code (1 atoms): 86 s on 8 vCPUs (AMD EPYC).", "RPBE points that settle a minimum, and its search for lower states, in the DFT code (65 atoms): 739 s on 16 vCPUs (Intel Xeon).", "RPBE points that settle a saddle, and its search for lower states, in the DFT code (65 atoms): 596 s on 16 vCPUs (Intel Xeon Platinum 8488C)."]}